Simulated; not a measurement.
{"formula": "Cu3Sn", "space_group": "Pm-3m", "property": "plasma frequency and Fermi velocity", "method": {"name": "r²SCAN", "program": "The DFT code and BoltzTraP2 26.3.1", "known_error": "In our tests on 28 metals, its plasma frequencies missed the measured ones by 13% in the median and were mostly too high, most of all in the magnets Fe and FeSn, at 1.7 and 2.6 times the measured."}, "notes": ["BoltzTraP2 interpolated the bands from 330 irreducible k-points. The sums over the Fermi surface are at 300 K, without spin–orbit coupling. The plasma frequency is Drude's, unscreened. All electrons are taken to have one mean free path λ, which isn't calculated. Correlations that make electrons heavier are left out.", "The remaining notes are on the crystal's structure and ground state.", "r²SCAN puts grey tin, the reference for Sn, about 0.1 eV per atom too far below white tin, the metal (against the real difference in Mehl et al., arXiv:2010.07168). So a metal's formation energy can be about 0.1 eV too high for each Sn atom, as our fit to measured intermetallics also finds, with a wide scatter. That changes its energy above the hull only where elemental Sn is a competing phase."], "caution": "The crystal's structure or ground state is in some doubt; see the notes after the results.", "values": {"plasma_frequency_eV": 8.4, "rms_fermi_velocity_1e5_m_per_s": 11.7, "resistivity_times_mean_free_path_1e-16_ohm_m2": 8.38}, "structure": {"cell": {"a": 3.829}, "sites": [["Cu", "3c", 0, 0.5, 0.5], ["Sn", "1a", 0, 0, 0]], "relaxed_in": "r²SCAN", "starting_structure": "a calculated one from the Alexandria database"}, "ground_state": {"method": "r²SCAN", "program": "dft", "energy_above_hull_meV_per_atom": 74, "magnetic_order": "none"}, "notes_on_the_results": {"notes": ["On their own k-mesh, these sums have 0.27 states per eV and atom at the Fermi level.", "The remaining notes are on the crystal's structure and ground state.", "Another structure of this formula, one from the Materials Project in space group P6_3/mmc, lies 47 meV per atom below the crystal."]}, "run_times": {"this_property": ["r²SCAN single point with band energies, 5 runs (4 atoms, 864 k-points): from 7 s (bands at 60 k-points) to 13 s (bands at 320 k-points) on 4 vCPUs (AMD EPYC), summing to 49 s.", "BoltzTraP2, band interpolation and Boltzmann transport, 3 runs (4 atoms, 3 bands): from 9 s (60 irreducible k-points) to 11 s (330 irreducible k-points) on 4 vCPUs (Intel Xeon), summing to 29 s.", "Together these used 5.2 vCPU-minutes."]}}